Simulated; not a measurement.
{"formula": "Rh3In4", "space_group": "R-3m", "property": "optical response and colour of a metal", "method": {"name": "r²SCAN", "program": "dft", "known_error": "In our tests on 21 metals, its reflectance near 633 nm missed the measured one by 4 percentage points in the median, but by 19 to 28 in copper, TiN and AuAl₂, and in an earlier test by 38 in VN."}, "notes": ["The spectrum is that of independent particles, without local fields or spin–orbit coupling. The free electrons' damping isn't calculated, but taken as 0.1 eV. The transitions between bands are smeared by 0.1 eV, and their lifetimes, which would smooth peaks and dips, are left out.", "A reflectance is a flat surface's at normal incidence, and the colour is that of its mirror reflection in daylight. They and ε are means over polarisations. The film is free-standing and has that mean ε, and the sunlight is AM1.5G. The sphere is far smaller than the wavelength, and a value for a range is a mean over photon energy.", "The lowest plasmon is taken as the first energy at which ε₁ rises through zero with an ε₂ under 2, or under 5 if that zero is sharp. The strongest peak of energy loss can lie far higher. Over 8 eV ε₁ often grazes zero, so the plasmon can be many eV wide, and another zero could have counted. Its energy hasn't been tested against measurement."], "structure": {"cell": {"a": 4.508, "c": 21.846}, "sites": [["Rh", "3a", 0, 0, 0], ["Rh", "6c", 0, 0, 0.2533], ["In", "6c", 0, 0, 0.1285], ["In", "6c", 0, 0, 0.3795]], "relaxed_in": "r²SCAN", "starting_structure": "a calculated one from the Alexandria database"}, "values": {"unscreened_plasma_energy_of_free_electrons_eV": 4.99, "least_unscreened_plasma_energy_over_polarisations_eV": 4.05, "polarisation_of_plasmon_and_onset": "across c", "lowest_plasmon_eV": 12.51, "interband_onset_eV": null, "reflectance_percent": {"450 nm": 40, "550 nm": 52, "633 nm": 60, "650 nm": 60}, "permittivity_at_633_nm": {"ε1": -7.0, "ε2": 15}, "interband_ε2": {"0.5 eV": 45, "0.75 eV": 26, "1 eV": 15, "1.25 eV": 26, "1.5 eV": 24, "2 eV": 14, "3 eV": 7.5, "5 eV": 7.8}, "plasmonic_quality_−ε1/ε2_at_633_nm": 0.47, "colour_CIELAB": {"L*": 78, "a*": 2, "b*": 13, "C*": 13}, "sunlight_absorbed_by_an_opaque_piece_percent": 42, "daylight_through_a_10_nm_film_percent": 36, "width_of_hyperbolic_range_eV": 0.0, "absorption_of_a_small_sphere_in_water_um2_per_um3": {"400 to 700 nm": 24, "700 to 1350 nm": 6.1}, "mean_interband_ε2_from_800_to_2500_nm": 25}, "ground_state": {"method": "r²SCAN", "program": "dft", "energy_above_hull_meV_per_atom": 5, "magnetic_order": "none"}, "notes_on_the_results": {"notes": ["The free electrons' plasma energy is 4.99 eV (5.4 across c and 4.0 along c). The plasmon is given for light polarised across c, where the crystal conducts best. That polarisation's ε₁ first rises through zero at 2.87 eV, but with an ε₂ of 8.3 that is too damped to count as a plasmon. The lowest zero that is sharp, or has little loss, is the plasmon at 12.51 eV.", "Up to 8 eV, the mean ε₂ of the transitions between bands has local peaks of 28 at 1.4 eV and 9.3 at 4.8 eV. For light polarised across c, the ε₂ of the transitions between bands is already over 1 at 0.3 eV, the lowest energy that is looked at, so no onset is given. A clear window, in which it stays under 1 just above the plasmon, is looked for only where the plasmon lies under 5 eV.", "At 633 nm, depending on the polarisation, it reflects 59% across c and 62% along c, a contrast of 3 points.", "The absorption of a small sphere of it in water has no strong, clear peak between 0.5 and 5 eV, but rises to 51 μm² per μm³ by 5 eV. The sphere's plasmon needs ε₁ near −3.5 and a small ε₂.", "From 1.04 eV to 1.40 eV, ε₁ is negative for one polarisation and positive for another, and that is the widest of several such stretches. But to count as hyperbolic it has to be larger in size than ε₂ in both, and no such range is 0.05 eV wide. Within that stretch it comes nearest at 1.11 eV, where ε is −5.9 + 18i across c and 5.9 + 20i along c."]}, "run_times": {"this_property": ["r²SCAN single point with independent-particle optics (7 atoms, 500 k-points, 53 empty bands): 33 min on 4 vCPUs (AMD EPYC)."]}}